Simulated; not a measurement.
{"film": "amorphous In–Ga–Zn oxide (In:Ga:Zn = 1:3:2)", "defect": "none", "method": "Plane-wave PAW DFT in VASP 6.6.1, with the potentials In_d, Ga_d_GW, Zn, O and H, at 450 eV, in a periodic amorphous cell of about 72 metal atoms, made self-consistent at the one k-point (¼, ¼, ¼). Each run begins with a rough one in PBEsol, which in a charged cell gives a BRMIX warning, as it starts from neutral atoms. Every run is a single point at a structure that r²SCAN relaxed in our DFT code, in a cell that a learned potential had quenched. r²SCAN and LAK are meta-GGAs, and HSE06 is a screened hybrid. A quadrupole coupling, as NMR sees it, is C_Q = eQV_zz/h, where V_zz is the largest principal value in size of the electric field gradient at the nucleus, with the atoms at rest and no spin. η is that tensor's asymmetry, from 0 to 1, and near 1 the sign of C_Q means little. Q is 2.85783 for ²H, −25.58 for ¹⁷O, 772 for ¹¹⁵In, 107 for ⁷¹Ga and 122 for ⁶⁷Zn, in mb (Pyykkö, Mol. Phys. 116, 1328, 2018), the last good to 8%. The cores are frozen, so their polarisation is left out. Semicore r²SCAN frees the s and p shells under the metals' d shells, with their _sv_GW potentials at 520 eV. In, Ga and Zn count as bonded to O within 2.65, 2.35 and 2.5 Å, and to H within 2.45, 2.2 and 2.25, and H to O within 1.3.", "film's_making": "The film is modelled by 8 cubic, periodic and stoichiometric cells of 168 atoms, with no surface and no hydrogen of their own. A learned potential cooled each from a melt, at 10 K/ps from 1,900 to 700 K, at no pressure. r²SCAN relaxed the cells to zero pressure, though a cube keeps a shear stress of about 1 GPa, and aged them: it put a vacancy (neutral, and +2) or a proton at each O, or a hydride beside each metal atom, relaxed, undid that and relaxed again, and kept any form that was over 0.04 eV lower with no O–O or metal–metal bond. A wider search can still find lower ones. A sputtered or ALD film isn't made so, and its structure may differ.", "known_errors": "Against PySCF's r²SCAN with all electrons in 11 small molecules, the gradients at In, Ga and Zn were on average 10 to 12% too small with the usual potentials, and 2 to 4% with semicore ones, which free the next s and p shells. With either they were about 4% too small at O, and 3% too large at H. In four cells of amorphous InGaZnO₄, semicore potentials raised In's by 10%, Ga's by 9% and Zn's by 4%. No value here is corrected for that. In five defects' cells with the usual potentials, a cutoff of 600 eV or four k-points moved an element's in r²SCAN by under 1% on average. No larger cell was tried, and no second code has repeated a film.", "lab_check": "Against seven measured couplings of Zn, Ga and O in crystalline oxides and hydroxides, r²SCAN's median miss was 20%, which misses our bar of 15%, LAK's 20% and HSE06's 18%. r²SCAN's were 20 to 26% too small at three Ga, 43% at the one Zn, and up to 17% too large at three O. With semicore potentials, which we tried afterwards, its median miss was 18%. We found none at In or H, or in a film.", "series": "Quadrupole couplings: perfect cells of amorphous In–Ga–Zn oxide (In:Ga:Zn = 1:3:2)", "cell": {"name": "cell 5", "atoms": "In12 Ga36 Zn24 O96", "side_Å": 12.89, "film's_density_g/cm³": 5.48}, "¹¹⁵In": {"columns": "the atom (and its neighbours), its shortest and longest bonds in Å, C_Q in MHz in r²SCAN, LAK, HSE06 and semicore r²SCAN, and η in r²SCAN", "rows": ["0 (6 O) 2.11 2.28 116 115 123 132 0.73", "1 (6 O) 2.04 2.27 -135 -134 -140 -133 0.06", "2 (6 O) 2.11 2.41 214 212 225 236 0.67", "3 (5 O) 2.08 2.20 -124 -121 -131 -129 0.62", "4 (6 O) 2.10 2.30 -147 -147 -155 -158 0.41", "5 (5 O) 2.02 2.27 -324 -322 -340 -336 0.66", "6 (5 O) 2.08 2.30 -272 -270 -286 301 0.94", "7 (5 O) 2.05 2.25 -251 -248 -265 272 0.94", "8 (6 O) 2.04 2.62 -228 -226 -239 -243 0.78", "9 (5 O) 2.03 2.25 -181 -180 -194 -191 0.79", "10 (5 O) 2.05 2.32 253 251 266 269 0.53", "11 (5 O) 2.07 2.29 101 101 107 113 0.62"], "mean_size_of_C_Q_MHz": {"all": {"r²SCAN": 196, "LAK": 194, "HSE06": 206, "semicore r²SCAN": 210}, "the 7 with 5 O": {"r²SCAN": 215, "LAK": 213, "HSE06": 227, "semicore r²SCAN": 230}, "the 5 with 6 O": {"r²SCAN": 168, "LAK": 167, "HSE06": 176, "semicore r²SCAN": 181}}}, "⁷¹Ga": {"columns": "the atom (and its neighbours), its shortest and longest bonds in Å, C_Q in MHz in r²SCAN, LAK, HSE06 and semicore r²SCAN, and η in r²SCAN", "rows": ["12 (4 O) 1.77 1.89 -20.1 -20.2 -21.1 -21.5 0.34", "13 (4 O) 1.79 1.84 11.3 11.2 11.7 12.2 0.43", "14 (4 O) 1.82 1.85 -6.7 -6.7 -7.0 -7.2 0.65", "15 (5 O) 1.89 2.03 19.6 19.6 20.2 21.5 0.33", "16 (4 O) 1.83 1.87 16.2 16.1 16.7 17.4 0.35", "17 (4 O) 1.85 1.88 11.9 12.2 12.4 12.6 0.92", "18 (4 O) 1.82 1.86 16.3 16.3 16.9 17.5 0.69", "19 (4 O) 1.79 1.90 -22.6 -22.6 -23.5 -25.0 0.46", "20 (5 O) 1.83 2.06 9.0 9.2 9.4 -9.6 0.97", "21 (5 O) 1.86 2.23 -14.3 -14.6 -14.8 -14.9 0.89", "22 (4 O) 1.81 1.89 21.0 21.0 21.8 22.9 0.41", "23 (5 O) 1.86 2.08 11.8 11.9 12.3 12.7 0.66", "24 (4 O) 1.80 1.88 17.3 17.3 17.8 18.8 0.35", "25 (4 O) 1.84 1.86 -10.5 -10.4 -11.0 -11.4 0.64", "26 (4 O) 1.83 1.87 10.3 10.3 10.6 12.0 0.77", "27 (4 O) 1.81 1.88 -18.4 -18.5 -19.4 -20.4 0.48", "28 (4 O) 1.79 1.91 22.3 22.5 23.4 24.4 0.60", "29 (4 O) 1.82 1.99 25.3 25.5 26.3 27.5 0.76", "30 (4 O) 1.82 1.89 -13.3 -13.4 -14.0 -14.6 0.57", "31 (5 O) 1.86 2.07 12.4 12.5 13.0 14.0 0.67", "32 (4 O) 1.81 1.92 18.5 18.6 19.0 19.9 0.79", "33 (4 O) 1.83 1.91 -11.2 -11.3 -11.7 -12.5 0.99", "34 (4 O) 1.80 1.86 -13.5 -13.5 -14.1 -14.3 0.86", "35 (4 O) 1.82 1.90 16.5 16.8 17.2 18.4 0.86", "36 (4 O) 1.82 1.87 14.6 14.6 15.2 16.6 0.87", "37 (4 O) 1.83 1.86 -10.7 -10.7 -11.2 -11.8 0.39", "38 (6 O) 1.99 2.20 9.4 9.4 9.7 10.7 0.51", "39 (4 O) 1.81 1.91 -20.9 -21.0 -21.7 -22.6 0.53", "40 (4 O) 1.82 1.88 7.6 7.6 7.7 8.7 0.78", "41 (4 O) 1.82 1.93 -19.8 -19.9 -20.6 -22.1 0.66", "42 (5 O) 1.86 2.09 13.3 13.4 13.7 14.6 0.49", "43 (5 O) 1.88 1.97 11.3 11.3 11.5 12.5 0.25", "44 (4 O) 1.81 1.91 12.8 12.9 13.5 14.1 0.90", "45 (4 O) 1.81 1.92 19.6 19.8 20.4 20.8 0.71", "46 (4 O) 1.82 1.84 6.1 6.2 6.4 6.9 0.75", "47 (4 O) 1.80 1.88 -17.3 -17.2 -18.0 -18.8 0.38"], "mean_size_of_C_Q_MHz": {"all": {"r²SCAN": 14.8, "LAK": 14.9, "HSE06": 15.4, "semicore r²SCAN": 16.2}, "the 28 with 4 O": {"r²SCAN": 15.4, "LAK": 15.5, "HSE06": 16.1, "semicore r²SCAN": 16.9}, "the 7 with 5 O": {"r²SCAN": 13.1, "LAK": 13.2, "HSE06": 13.6, "semicore r²SCAN": 14.3}}}, "⁶⁷Zn": {"columns": "the atom (and its neighbours), its shortest and longest bonds in Å, C_Q in MHz in r²SCAN, LAK, HSE06 and semicore r²SCAN, and η in r²SCAN", "rows": ["48 (4 O) 1.91 2.14 30.1 30.6 30.6 31.1 0.14", "49 (4 O) 1.88 2.07 -31.7 -31.9 -33.3 -32.7 0.98", "50 (4 O) 1.90 2.04 20.6 21.0 21.0 -21.3 0.97", "51 (4 O) 1.92 2.16 24.3 24.6 24.6 24.6 0.50", "52 (4 O) 1.89 2.01 18.6 18.9 18.9 19.7 0.61", "53 (4 O) 1.90 2.06 -24.2 -24.5 -25.4 -25.4 0.28", "54 (4 O) 1.88 2.18 27.6 28.1 28.1 27.9 0.96", "55 (4 O) 1.93 2.01 12.1 12.4 12.5 12.3 0.45", "56 (4 O) 1.87 2.03 -16.5 -16.6 -17.2 -17.4 0.56", "57 (4 O) 1.91 2.42 38.0 38.8 38.7 39.5 0.38", "58 (4 O) 1.93 2.03 18.3 18.6 18.5 18.8 0.86", "59 (4 O) 1.91 2.11 23.3 23.7 23.9 23.4 0.78", "60 (4 O) 1.91 2.06 -12.8 -13.0 -13.3 12.6 0.92", "61 (4 O) 1.93 1.94 11.7 12.0 12.1 11.9 0.59", "62 (5 O) 1.94 2.41 19.9 20.4 20.6 19.8 0.49", "63 (4 O) 1.87 2.04 26.3 26.6 26.9 26.9 0.43", "64 (5 O) 2.02 2.37 19.2 19.6 19.4 20.6 0.47", "65 (4 O) 1.92 2.13 22.0 22.4 22.2 22.8 0.26", "66 (4 O) 1.94 2.04 31.6 32.3 32.0 32.8 0.47", "67 (4 O) 1.97 2.14 -18.2 -18.5 -18.9 -19.1 0.66", "68 (4 O) 1.95 2.02 24.5 25.0 24.9 25.5 0.44", "69 (5 O) 2.01 2.19 -18.3 -18.7 -18.7 -19.8 0.71", "70 (4 O) 1.92 2.03 15.2 15.5 15.6 -15.8 0.87", "71 (4 O) 1.94 2.03 -13.9 -14.1 -14.5 -14.7 0.55"], "mean_size_of_C_Q_MHz": {"all": {"r²SCAN": 21.6, "LAK": 22.0, "HSE06": 22.1, "semicore r²SCAN": 22.3}, "the 21 with 4 O": {"r²SCAN": 22.0, "LAK": 22.3, "HSE06": 22.5, "semicore r²SCAN": 22.7}, "the 3 with 5 O": {"r²SCAN": 19.1, "LAK": 19.6, "HSE06": 19.6, "semicore r²SCAN": 20.1}}}, "¹⁷O": {"columns": "the atom (and its neighbours), its shortest and longest bonds in Å, C_Q in MHz in r²SCAN, LAK, HSE06 and semicore r²SCAN, and η in r²SCAN", "rows": ["72 (GaZn2) 1.87 1.91 4.84 4.48 5.06 4.85 0.23", "73 (InGa2) 1.79 2.04 4.41 3.95 4.64 4.42 0.24", "74 (InGa2Zn) 1.88 2.37 3.83 3.62 3.98 3.84 0.47", "75 (InGaZn) 1.83 2.07 5.22 4.90 5.43 5.22 0.21", "76 (InGaZn2) 1.94 2.30 2.08 1.97 2.16 2.09 0.92", "77 (Ga2Zn) 1.84 1.92 4.77 4.34 5.00 4.78 0.33", "78 (InGaZn2) 1.79 2.41 -3.42 -3.29 -3.52 -3.42 0.68", "79 (InGa2Zn) 1.96 2.19 -1.51 -1.39 -1.63 -1.53 0.40", "80 (InGa2) 1.83 2.10 4.63 4.24 4.91 4.65 0.41", "81 (InGaZn2) 1.91 2.23 3.06 2.91 3.19 3.07 0.71", "82 (Ga2Zn) 1.82 2.02 4.02 3.82 4.18 4.02 0.40", "83 (Ga2Zn2) 1.89 2.19 -1.63 -1.59 -1.68 -1.62 0.95", "84 (InGaZn) 1.81 2.10 4.39 4.06 4.61 4.39 0.51", "85 (Ga2Zn) 1.84 2.03 3.77 3.61 3.86 3.77 0.46", "86 (In2GaZn) 1.91 2.25 -2.81 -2.69 -2.86 -2.82 0.77", "87 (InGaZn) 1.79 2.12 5.71 5.40 5.85 5.71 0.69", "88 (Ga2Zn) 1.86 1.98 5.29 4.88 5.51 5.30 0.57", "89 (Ga3) 1.86 1.89 6.18 5.76 6.40 6.20 0.48", "90 (InGaZn) 1.84 2.05 4.63 4.28 4.84 4.63 0.90", "91 (Ga3Zn) 1.92 2.16 2.90 2.72 3.01 2.91 0.26", "92 (InGa2) 1.84 2.14 6.26 5.89 6.47 6.26 0.53", "93 (Ga2Zn) 1.86 1.96 4.91 4.67 5.00 4.92 0.53", "94 (Ga2Zn) 1.81 2.02 5.52 5.16 5.70 5.53 0.37", "95 (Ga2Zn) 1.83 2.02 -4.68 -4.39 -4.91 -4.71 0.73", "96 (InGa2) 1.86 2.05 4.71 4.42 4.92 4.72 0.58", "97 (In2Ga2) 1.91 2.18 -0.74 -0.74 -0.76 -0.73 0.73", "98 (InGaZn2) 1.90 2.16 3.01 2.88 3.13 3.00 0.19", "99 (In2Ga) 1.80 2.08 5.38 4.86 5.66 5.39 0.56", "100 (InGa2) 1.82 2.09 6.07 5.66 6.30 6.08 0.36", "101 (Ga2Zn) 1.82 1.92 4.66 4.37 4.85 4.68 0.38", "102 (Ga2Zn) 1.82 1.97 5.99 5.59 6.17 6.00 0.53", "103 (In2Zn2) 1.99 2.24 1.96 1.81 2.09 1.95 0.60", "104 (Ga2Zn) 1.88 2.04 3.14 3.01 3.26 3.15 0.48", "105 (In2Zn) 1.92 2.11 5.34 4.92 5.58 5.33 0.16", "106 (InGa2Zn) 1.91 2.20 2.45 2.37 2.54 2.46 0.75", "107 (InGaZn) 1.83 2.15 5.31 4.90 5.52 5.30 0.52", "108 (In2Ga2) 1.83 2.30 1.50 1.44 1.52 1.50 0.80", "109 (InGa2) 1.84 2.12 6.03 5.75 6.20 6.04 0.29", "110 (InGaZn) 1.77 2.13 4.25 3.85 4.47 4.25 0.53", "111 (InZn2) 1.87 2.09 4.48 4.04 4.69 4.49 0.30", "112 (Ga2Zn2) 1.87 2.42 3.25 3.08 3.38 3.26 0.47", "113 (Ga2Zn) 1.84 1.92 4.81 4.51 4.98 4.82 0.25", "114 (In2Ga) 1.86 2.20 -4.07 -3.84 -4.21 -4.05 0.39", "115 (Ga2Zn) 1.82 1.97 4.14 3.91 4.27 4.14 0.63", "116 (GaZn2) 1.83 1.95 5.27 5.02 5.38 5.27 0.47", "117 (InGaZn2) 1.83 2.30 -3.21 -3.09 -3.31 -3.22 0.42", "118 (Ga2Zn) 1.80 1.96 5.46 5.06 5.66 5.48 0.47", "119 (InGaZn2) 1.84 2.62 -2.80 -2.59 -2.98 -2.81 0.68", "120 (GaZn3) 1.86 2.07 -3.04 -2.88 -3.19 -3.06 0.78", "121 (InGa2) 1.84 2.24 4.58 4.31 4.75 4.59 0.45", "122 (InGa2) 1.84 2.14 5.92 5.60 6.11 5.92 0.30", "123 (InGa2) 1.86 2.19 2.49 2.28 2.62 2.50 0.93", "124 (Ga2Zn) 1.81 2.04 -4.87 -4.66 -5.05 -4.89 0.69", "125 (In2GaZn) 1.87 2.36 -2.84 -2.68 -2.98 -2.84 0.68", "126 (Ga3) 1.85 1.94 5.03 4.67 5.22 5.04 0.26", "127 (Ga2Zn2) 1.86 2.13 -2.42 -2.37 -2.53 -2.45 0.43", "128 (In2Ga) 1.84 2.16 5.79 5.30 6.06 5.79 0.12", "129 (InGaZn2) 1.86 2.32 -2.89 -2.76 -3.00 -2.90 0.44", "130 (InGa2) 1.82 2.17 4.40 4.02 4.65 4.41 0.77", "131 (Ga2Zn) 1.83 2.02 6.05 5.67 6.25 6.06 0.51", "132 (Ga2Zn) 1.81 1.99 5.27 4.93 5.42 5.28 0.82", "133 (In2GaZn) 1.85 2.41 2.63 2.47 2.80 2.63 0.49", "134 (InGaZn2) 1.88 2.28 -1.63 -1.55 -1.75 -1.66 0.23", "135 (InGa2) 1.82 2.15 5.54 5.22 5.71 5.55 0.39", "136 (Ga3) 1.86 2.05 4.56 4.28 4.72 4.58 0.95", "137 (Ga2Zn) 1.86 1.93 4.87 4.52 5.06 4.87 0.53", "138 (In3Zn) 1.92 2.25 1.30 1.12 1.47 1.29 0.77", "139 (InGaZn) 1.83 2.04 -4.60 -4.25 -4.85 -4.60 0.85", "140 (Ga2) 1.81 1.82 -5.16 -4.82 -5.37 -5.18 0.99", "141 (Ga2Zn) 1.81 2.02 4.83 4.62 4.97 4.84 0.75", "142 (Ga3) 1.86 1.93 5.74 5.34 5.94 5.75 0.06", "143 (Ga3) 1.84 1.90 5.54 5.17 5.72 5.56 0.30", "144 (InGaZn) 1.86 2.14 5.41 5.06 5.61 5.40 0.49", "145 (InGaZn) 1.82 2.08 5.56 5.07 5.81 5.57 0.44", "146 (InGaZn) 1.82 2.11 5.22 4.93 5.38 5.22 0.66", "147 (In2Ga) 1.86 2.27 4.50 4.10 4.77 4.51 0.58", "148 (GaZn3) 1.88 2.10 2.79 2.69 2.86 2.79 0.29", "149 (Ga2Zn) 1.84 2.01 3.76 3.49 3.93 3.76 0.19", "150 (GaZn2) 1.84 1.95 3.81 3.57 3.94 3.81 0.60", "151 (InGaZn2) 1.88 2.18 2.44 2.28 2.54 2.44 0.80", "152 (InZn3) 1.99 2.11 -2.62 -2.39 -2.80 -2.62 0.53", "153 (GaZn2) 1.81 1.92 3.77 3.53 3.92 3.78 0.68", "154 (InGaZn) 1.83 2.19 5.87 5.42 6.10 5.88 0.37", "155 (Ga2Zn) 1.83 1.98 5.16 4.71 5.39 5.18 0.63", "156 (InGa2) 1.84 2.11 5.41 5.12 5.57 5.41 0.50", "157 (GaZn3) 1.91 2.23 -2.01 -1.88 -2.07 -2.00 0.93", "158 (Ga2Zn2) 1.87 2.11 -2.74 -2.64 -2.82 -2.75 0.84", "159 (In2Ga) 1.80 2.20 4.29 3.94 4.54 4.29 0.29", "160 (Ga3) 1.84 1.89 5.34 4.96 5.56 5.36 0.23", "161 (Ga3Zn) 1.86 2.09 -2.07 1.93 -2.21 -2.09 0.88", "162 (Ga2Zn) 1.82 1.99 4.47 4.19 4.60 4.48 0.87", "163 (InGa2) 1.84 2.19 4.34 4.01 4.53 4.35 0.82", "164 (Ga2Zn) 1.82 1.95 4.71 4.38 4.90 4.71 0.16", "165 (Ga2Zn) 1.85 1.93 5.95 5.49 6.13 5.97 0.28", "166 (Ga2Zn) 1.85 2.01 3.98 3.77 4.12 3.99 0.58", "167 (Zn4) 1.91 2.01 1.87 1.74 1.98 1.86 0.81"], "mean_size_of_C_Q_MHz": {"all": {"r²SCAN": 4.15, "LAK": 3.88, "HSE06": 4.32, "semicore r²SCAN": 4.16}, "the 65 with 3 metals": {"r²SCAN": 4.92, "LAK": 4.59, "HSE06": 5.11, "semicore r²SCAN": 4.93}, "the 30 with 4 metals": {"r²SCAN": 2.45, "LAK": 2.32, "HSE06": 2.56, "semicore r²SCAN": 2.45}}}, "run_times": ["r²SCAN ground state, with core levels and field gradients, in VASP (168 atoms): 504 s on 16 vCPUs (Intel Xeon).", "LAK ground state, with core levels and field gradients, in VASP (168 atoms): 1,014 s on 16 vCPUs (Intel Xeon).", "HSE06 ground state, with core levels and field gradients, in VASP (168 atoms): 3,215 s on 16 vCPUs (AMD EPYC).", "semicore r²SCAN ground state, with core levels and field gradients, in VASP (168 atoms): 3,219 s on 16 vCPUs (AMD EPYC)."]}